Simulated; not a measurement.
{"formula": "Y2Be2GeO7", "space_group": "P-42_1m", "property": "elastic stiffness", "method": {"name": "r²SCAN, from the stresses under strains of about 1% with the atoms relaxed, at 0 K", "program": "dft", "known_error": "In our tests of r²SCAN on semiconductors and insulators without moments, the bulk modulus was typically 6% from the measured one (167 crystals), and the shear modulus 4%, mostly too high (57)."}, "notes": ["The constants are the independent ones, in Voigt's notation, with x along a and y in the plane of a and b.", "The first three moduli are a polycrystal's, as Hill's means of Reuss's and Voigt's bounds, and they give the sound speeds and the Debye temperature. The hydrostatic bulk modulus is a single crystal's, in the limit of zero pressure. The minimum conductivity is Cahill's estimate of what vibrations alone would carry in the same solid fully disordered, at high temperature, and isn't the crystal's.", "An elastically stable crystal can still have unstable vibrations.", "The remaining notes are on the crystal's structure and ground state.", "The gap in r²SCAN is typically 20 to 30% too narrow, by our tests."], "structure": {"cell": {"a": 7.393, "c": 4.785}, "sites": [["Y", "4e", 0.1585, 0.6585, 0.4949], ["Be", "4e", 0.3648, 0.8648, 0.0479], ["Ge", "2a", 0, 0, 0], ["O", "2c", 0, 0.5, 0.8138], ["O", "4e", 0.3577, 0.8577, 0.7182], ["O", "8f", 0.0814, 0.1711, 0.7842]], "relaxed_in": "r²SCAN", "starting_structure": "a measured one from the Crystallography Open Database"}, "values": {"bulk_modulus_GPa": 165, "shear_modulus_GPa": 88.2, "young_modulus_GPa": 225, "poisson_ratio": 0.27, "elastically_stable": true, "elastic_constants_GPa": {"C11": 292, "C12": 126, "C13": 91.1, "C33": 289, "C44": 76.5, "C66": 105}, "density_g_per_cm3": 4.83, "hydrostatic_bulk_modulus_GPa": 165, "bulk_modulus_bounds_GPa": [165, 166], "shear_modulus_bounds_GPa": [87.3, 89.2], "universal_anisotropy_index": 0.11, "bulk_over_shear_modulus": 1.87, "young_moduli_along_x_y_z_GPa": [227, 227, 249], "linear_compressibilities_along_x_y_z_per_TPa": [1.9, 1.9, 2.27], "longitudinal_sound_speed_km_per_s": 7.65, "transverse_sound_speed_km_per_s": 4.27, "mean_sound_speed_km_per_s": 4.76, "debye_temperature_K": 639, "minimum_lattice_thermal_conductivity_W_per_m_K": 1.8}, "ground_state": {"method": "r²SCAN", "program": "dft", "energy_above_hull_meV_per_atom": 0, "magnetic_order": "none"}, "run_times": {"this_property": ["r²SCAN relaxation in a fixed cell for the elastic constants, 5 runs (24 atoms, 72 k-points): from 18 s (3 steps) to 30 s (5 steps) on 16 vCPUs (AMD EPYC), summing to 2.0 min."]}}